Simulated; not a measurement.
{"material": "AgMg(110) on AlN(11−20) (wurtzite structure)", "family": "metal films on covalent crystals", "design": {"metal": "AgMg(110)", "substrate": "AlN(11-20)"}, "interface": "AgMg(110) on AlN(11−20) (wurtzite structure)", "metal_structure": "caesium chloride", "model": "A clean film on a clean face, at 0 K. It is strained to a common cell with at least six of its atoms to a layer, and never to a smaller one or a multiple of that, even where the two lattices match, so it usually meets the face at many different sites. The work of adhesion is the work to part them, or twice the metal's surface energy if that is less. The contact angle follows from it by the Young–Dupré equation.", "method": "r²SCAN+rVV10 with PAW at 450 eV, in the DFT code. The learned potential PET-MAD searched for the face's reconstruction and the film's placing, and DFT relaxed the lowest that it found, with the ceramic's lower half held and the film's outer layers rigid. There is no dipole correction. Each material's crystal and surface energy, and an insulator's band edges, were calculated once beforehand, and aren't among this design's timed runs.", "check_against_measurements": {"summary": "This method failed its check. The work of adhesion was compared with published wetting, mostly read at second hand. Nearly all is of liquid drops, whose works were divided by 0.78, the median ratio of the liquids' measured tensions to the calculated surface energies. On 27 pairs, changes were 0.65 J/m² off, where 0.45 was allowed and predicting none gives 0.61, and the values were 0.7 J/m² too high on average, perhaps because the measured faces were oxidised. Changes of metal on one crystal were 0.44 off, against 0.70, and changes of crystal 0.92, against 0.36. The angle was not scored, and the height and the barrier are unchecked. Only six of the listed crystals were compared, and no film of Sb, Bi or a compound.", "properties": {}}, "warnings": ["The film is perfectly ordered, and none of its elements is let gather at a face. Its contact angle is only formal."], "caution": "Some of these results are doubtful; see the notes after them.", "work_of_adhesion_J_per_m2": 1.5, "work_to_part_J_per_m2": 1.5, "work_to_part_before_sides_relax_J_per_m2": 1.98, "work_to_part_by_PET_MAD_J_per_m2": 1.24, "given_back_as_sides_relax_J_per_m2": {"film": 0.25, "ceramic": 0.23}, "contact_angle_degrees": 68, "metal_surface_energy_J_per_m2": 1.09, "ceramic_surface_energy_mean_of_both_faces_J_per_m2": 2.71, "first_layer_above_highest_ceramic_atom_angstrom": 2.22, "first_layer_to_nearest_ceramic_atom": {"Ag–Al": {"least_angstrom": 2.66, "mean_angstrom": 2.76, "film_atoms": 5, "film_atoms_near_the_least": 5, "near_means_within_angstrom": 0.35}, "Ag–N": {"least_angstrom": 2.34, "mean_angstrom": 2.96, "film_atoms": 5, "film_atoms_near_the_least": 2, "near_means_within_angstrom": 0.35}, "Mg–Al": {"least_angstrom": 2.83, "mean_angstrom": 2.94, "film_atoms": 5, "film_atoms_near_the_least": 5, "near_means_within_angstrom": 0.35}, "Mg–N": {"least_angstrom": 2.06, "mean_angstrom": 2.42, "film_atoms": 5, "film_atoms_near_the_least": 4, "near_means_within_angstrom": 0.35}}, "in_the_top_angstrom_of_a_cell_of_the_bare_face": "2 N and 2 Al", "area_angstrom2": 80.2, "film_principal_strains": [0.0695, -0.0191], "angle_as_laid_between_film_shortest_in_plane_bond_and_face_shortest_repeat_degrees": 33.0, "k_mesh": [5, 2, 1], "electron_barrier_with_HSE06_edges_eV": 2.79, "ceramic_HSE06_gap_on_its_mesh_eV": 5.63, "barrier_range_over_the_middle_atoms_eV": 0.12, "barrier_definition": "The bulk's HSE06 conduction edge, lined up on the electrostatic potential at the slab's middle atoms, less the slab's r²SCAN+rVV10 Fermi level. The range is the span of those atoms' line-ups. That span is between single sites of a thin, relaxed slab, and isn't the mean's error. In 173 test designs the innermost atoms alone moved the mean by at most about 0.25 eV.", "bulk_HSE06_and_r2SCAN_edges_seconds_on_16_CPUs": 20, "crystals": ["AgMg is indexed in Pm-3m, with a = 3.288 Å, as DFT relaxed it. It started from the Crystallography Open Database's entry 1509456, which PET-MAD relaxed first."], "structure_relaxed_by_PET_MAD": {"cell_angstrom": [[0.0, 4.973, 0.0], [-16.123, 0.0, 0.0], [0.0, 0.0, 28.08]], "elements": ["Al", "Al", "Al", "Al", "Al", "Al", "N", "N", "N", "N", "N", "N", "Al", "Al", "Al", "N", "N", "N", "Al", "Al", "Al", "N", "N", "N", "Al", "Al", "Al", "N", "N", "N", "Al", "Al", "Al", "N", "N", "N", "Al", "Al", "Al", "Al", "Al", "Al", "N", "N", "N", "N", "N", "N", "Al", "Al", "Al", "Al", "Al", "Al", "N", "N", "N", "N", "N", "N", "Al", "Al", "Al", "N", "N", "N", "Al", "Al", "Al", "N", "N", "N", "Mg", "Mg", "Mg", "Mg", "Mg", "Ag", "Ag", "Ag", "Ag", "Ag", "Mg", "Mg", "Mg", "Mg", "Mg", "Ag", "Ag", "Ag", "Ag", "Ag", "Mg", "Mg", "Mg", "Mg", "Mg", "Ag", "Ag", "Ag", "Ag", "Ag", "Mg", "Mg", "Mg", "Mg", "Mg", "Ag", "Ag", "Ag", "Ag", "Ag"], "positions_angstrom": [[-0.736, 4.888, 5.665], [-6.111, 4.888, 5.665], [-11.485, 4.888, 5.665], [-4.64, 2.401, 5.665], [-10.015, 2.401, 5.665], [-15.389, 2.401, 5.665], [-0.895, 3.124, 5.5], [-6.269, 3.124, 5.5], [-11.644, 3.124, 5.5], [-4.481, 0.638, 5.5], [-9.856, 0.638, 5.5], [-15.23, 0.638, 5.5], [-3.575, 0.017, 6.987], [-8.949, 0.017, 6.987], [-14.324, 0.017, 6.987], [-3.582, 3.092, 7.018], [-8.956, 3.092, 7.018], [-14.33, 3.092, 7.018], [-1.8, 2.504, 6.987], [-7.175, 2.504, 6.987], [-12.549, 2.504, 6.987], [-1.794, 0.606, 7.019], [-7.168, 0.606, 7.019], [-12.542, 0.606, 7.019], [-0.896, 0.004, 8.59], [-6.27, 0.004, 8.59], [-11.645, 0.004, 8.59], [-0.896, 3.078, 8.59], [-6.27, 3.078, 8.59], [-11.645, 3.078, 8.59], [-4.479, 2.49, 8.59], [-9.853, 2.49, 8.59], [-15.228, 2.49, 8.59], [-4.479, 0.592, 8.59], [-9.853, 0.592, 8.59], [-15.228, 0.592, 8.59], [-3.576, 0.004, 10.128], [-8.959, -0.001, 10.128], [-14.319, -0.002, 10.102], [-1.792, 2.49, 10.123], [-7.168, 2.49, 10.13], [-12.533, 2.492, 10.148], [-3.578, 3.082, 10.128], [-8.966, 3.073, 10.152], [-14.328, 3.077, 10.141], [-1.791, 0.596, 10.134], [-7.16, 0.588, 10.162], [-12.526, 0.588, 10.171], [-0.898, 0.0, 11.675], [-6.222, 0.002, 11.707], [-11.645, 0.005, 11.757], [-4.459, 2.491, 11.678], [-9.859, 2.484, 11.73], [-15.24, 2.482, 11.691], [-0.892, 3.086, 11.703], [-6.236, 3.084, 11.698], [-11.643, 3.08, 11.747], [-4.446, 0.602, 11.722], [-9.859, 0.592, 11.728], [-15.25, 0.6, 11.657], [-3.494, 4.967, 13.226], [-8.814, 4.88, 13.089], [-14.268, 4.879, 13.018], [-3.56, 3.115, 13.177], [-8.894, 3.087, 13.184], [-14.325, 3.088, 13.187], [-1.837, 2.468, 13.178], [-7.21, 2.438, 13.14], [-12.595, 2.471, 13.241], [-1.736, 0.627, 13.216], [-7.126, 0.608, 13.239], [-12.62, 0.62, 13.272], [-0.85, 5.318, 15.066], [-4.492, 7.773, 14.969], [-6.496, 5.352, 15.206], [-9.773, 5.573, 15.924], [-12.691, 5.398, 15.338], [-1.725, 2.86, 15.906], [-3.697, 5.309, 15.878], [-8.266, 3.07, 15.622], [-11.326, 2.98, 15.703], [-14.978, 3.263, 15.431], [-0.097, 3.267, 17.996], [-3.432, 3.301, 17.997], [-6.582, 3.392, 17.811], [-9.809, 3.24, 18.016], [-13.163, 3.186, 17.799], [-1.751, 5.703, 17.91], [-5.106, 5.931, 18.075], [-8.009, 5.876, 17.861], [-11.594, 5.666, 17.929], [-14.881, 5.711, 17.12], [-0.179, 5.799, 20.256], [-3.404, 5.799, 20.256], [-6.629, 5.799, 20.256], [-9.853, 5.799, 20.256], [-13.078, 5.799, 20.256], [-1.792, 3.312, 20.256], [-5.016, 3.312, 20.256], [-8.241, 3.312, 20.256], [-11.466, 3.312, 20.256], [-14.69, 3.312, 20.256], [-0.179, 3.312, 22.58], [-3.404, 3.312, 22.58], [-6.629, 3.312, 22.58], [-9.853, 3.312, 22.58], [-13.078, 3.312, 22.58], [-1.792, 5.799, 22.58], [-5.016, 5.799, 22.58], [-8.241, 5.799, 22.58], [-11.466, 5.799, 22.58], [-14.69, 5.799, 22.58]]}, "structure_relaxed_by_DFT": {"cell_angstrom": [[0.0, 4.973, 0.0], [-16.123, 0.0, 0.0], [0.0, 0.0, 28.08]], "elements": ["Al", "Al", "Al", "Al", "Al", "Al", "N", "N", "N", "N", "N", "N", "Al", "Al", "Al", "N", "N", "N", "Al", "Al", "Al", "N", "N", "N", "Al", "Al", "Al", "N", "N", "N", "Al", "Al", "Al", "N", "N", "N", "Al", "Al", "Al", "Al", "Al", "Al", "N", "N", "N", "N", "N", "N", "Al", "Al", "Al", "Al", "Al", "Al", "N", "N", "N", "N", "N", "N", "Al", "Al", "Al", "N", "N", "N", "Al", "Al", "Al", "N", "N", "N", "Mg", "Mg", "Mg", "Mg", "Mg", "Ag", "Ag", "Ag", "Ag", "Ag", "Mg", "Mg", "Mg", "Mg", "Mg", "Ag", "Ag", "Ag", "Ag", "Ag", "Mg", "Mg", "Mg", "Mg", "Mg", "Ag", "Ag", "Ag", "Ag", "Ag", "Mg", "Mg", "Mg", "Mg", "Mg", "Ag", "Ag", "Ag", "Ag", "Ag"], "positions_angstrom": [[-0.736, 4.888, 5.665], [-6.111, 4.888, 5.665], [-11.485, 4.888, 5.665], [-4.64, 2.401, 5.665], [-10.015, 2.401, 5.665], [-15.389, 2.401, 5.665], [-0.895, 3.124, 5.5], [-6.269, 3.124, 5.5], [-11.644, 3.124, 5.5], [-4.481, 0.638, 5.5], [-9.856, 0.638, 5.5], [-15.23, 0.638, 5.5], [-3.575, 0.017, 6.987], [-8.949, 0.017, 6.987], [-14.324, 0.017, 6.987], [-3.582, 3.092, 7.018], [-8.956, 3.092, 7.018], [-14.33, 3.092, 7.018], [-1.8, 2.504, 6.987], [-7.175, 2.504, 6.987], [-12.549, 2.504, 6.987], [-1.794, 0.606, 7.019], [-7.168, 0.606, 7.019], [-12.542, 0.606, 7.019], [-0.896, 0.004, 8.59], [-6.27, 0.004, 8.59], [-11.645, 0.004, 8.59], [-0.896, 3.078, 8.59], [-6.27, 3.078, 8.59], [-11.645, 3.078, 8.59], [-4.479, 2.49, 8.59], [-9.853, 2.49, 8.59], [-15.228, 2.49, 8.59], [-4.479, 0.592, 8.59], [-9.853, 0.592, 8.59], [-15.228, 0.592, 8.59], [-3.576, 0.007, 10.133], [-8.962, 0.003, 10.14], [-14.319, 0.002, 10.114], [-1.79, 2.494, 10.132], [-7.169, 2.493, 10.133], [-12.533, 2.495, 10.155], [-3.573, 3.086, 10.117], [-8.963, 3.077, 10.138], [-14.328, 3.081, 10.127], [-1.792, 0.6, 10.125], [-7.162, 0.592, 10.146], [-12.528, 0.592, 10.159], [-0.902, 0.012, 11.682], [-6.226, 0.011, 11.7], [-11.649, 0.015, 11.761], [-4.453, 2.501, 11.679], [-9.855, 2.496, 11.727], [-15.238, 2.496, 11.689], [-0.893, 3.099, 11.691], [-6.228, 3.094, 11.672], [-11.637, 3.092, 11.726], [-4.446, 0.612, 11.704], [-9.862, 0.605, 11.717], [-15.255, 0.612, 11.649], [-3.494, 4.988, 13.226], [-8.838, 4.924, 13.132], [-14.29, 4.915, 13.056], [-3.564, 3.132, 13.174], [-8.875, 3.118, 13.151], [-14.308, 3.113, 13.151], [-1.829, 2.494, 13.2], [-7.186, 2.462, 13.141], [-12.576, 2.5, 13.25], [-1.737, 0.643, 13.213], [-7.124, 0.623, 13.212], [-12.621, 0.638, 13.252], [-0.774, 5.396, 15.061], [-4.526, 7.816, 14.971], [-6.499, 5.401, 15.19], [-9.776, 5.596, 15.872], [-12.71, 5.468, 15.335], [-1.764, 2.917, 15.872], [-3.645, 5.354, 15.858], [-8.243, 3.082, 15.577], [-11.259, 3.04, 15.584], [-15.047, 3.181, 15.37], [-0.083, 3.214, 17.935], [-3.44, 3.282, 17.957], [-6.585, 3.36, 17.738], [-9.81, 3.227, 17.959], [-13.139, 3.154, 17.687], [-1.709, 5.683, 17.859], [-5.135, 5.897, 18.019], [-8.025, 5.843, 17.84], [-11.573, 5.648, 17.929], [-14.825, 5.668, 17.19], [-0.176, 5.766, 20.194], [-3.4, 5.766, 20.194], [-6.625, 5.766, 20.194], [-9.85, 5.766, 20.194], [-13.074, 5.766, 20.194], [-1.788, 3.28, 20.194], [-5.012, 3.28, 20.194], [-8.237, 3.28, 20.194], [-11.462, 3.28, 20.194], [-14.686, 3.28, 20.194], [-0.176, 3.28, 22.518], [-3.4, 3.28, 22.518], [-6.625, 3.28, 22.518], [-9.85, 3.28, 22.518], [-13.074, 3.28, 22.518], [-1.788, 5.766, 22.518], [-5.012, 5.766, 22.518], [-8.237, 5.766, 22.518], [-11.462, 5.766, 22.518], [-14.686, 5.766, 22.518]]}, "notes_on_the_results": {"warnings": ["The first layer's atoms have moved sideways against one another by 1.1 Å in rms, so that layer has turned or rearranged under the rest of the film, and the results are for that structure. In PET-MAD this placing takes 1.24 J/m² to part, against a median of 1.04 for all 16.", "Relaxed from where they part, the two sides would give 1.55 J/m². The work to part is less, since a side lies lower when it's relaxed as it was first made."]}, "run_times": ["search of a film's placings with PET-MAD (112 atoms): 70 s on 16 vCPUs (Intel Xeon).", "r²SCAN+rVV10 relaxation of a slab, 5 runs (40 to 112 atoms): 31 to 691 s each on 16 vCPUs (AMD EPYC, Intel Xeon).", "r²SCAN+rVV10 levels of a slab (112 atoms): 69 s on 16 vCPUs (Intel Xeon)."]}